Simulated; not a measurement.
{"what": "The least recoil energy that knocks S off a surface, as in sputtering and in the ion step of plasma atomic layer etching", "surface": "bare Cu(111), then modified (added S: 6 in the cell, or 9.1 per nm²)", "kick": "It's given to the S atom, along the outward normal.", "series": "Other records change the material, its ending, the modifier, its coverage, the kicked atoms or the angle.", "method": "Born–Oppenheimer molecular dynamics in plane-wave PAW DFT, with r²SCAN in VASP, a cutoff of 400 eV and no dipole correction. It has a shifted 2×2 mesh, Gaussian smearing of 0.2 eV, whose free energy it follows, and the PAW files Cu and S.", "search": "The kicked atoms are given one common velocity, and the rest start still, at 0 K. Velocity Verlet moves them on VASP's forces, with no thermostat and a time step that keeps each move under about 0.1 Å. As bonds stretch, the electrons are solved again from spin-polarised starts, and a lower state is taken. A trial near the threshold then goes back to about where that state became the lower. The energy that it still gains is added to the outward motion of the kicked atoms and their ligands. A trial ends once the leading atom has turned back, or has come clear, with whatever it carries, by 2.5 Å more than the covalent radii's sum and at least 4 Å, or by 0.8 Å less once it's over the whole slab and pulled by under 0.2 eV/Å. One that does neither in 1.6 ps or 700 steps, or that nears the slab's next image, counts as not leaving. One that is clear counts as leaving if it has energy to spare. That is its kinetic energy along the normal, less the binding that remains and the numerical drift of the total energy, of which a hot molecule, or one with atoms that weren't kicked, is charged only its rise's share. The binding comes from the slab and the fragment calculated apart, each neutral and as it stands. Kicks are tried until one that takes it off and one that doesn't lie within 6%. That assumes that a stronger kick never does less, which can fail where the atom runs into others or can take them with it. Where that seemed likely, a weaker kick was tried too.", "limits": "This is one site and one direction, and counts only the first flight. What leaves is taken to be neutral, and the electrons stay in their lowest state that was found. Their total spin is free to change, which a real flight may be too quick for, and would then cost more. There are no vibrations, which would spread the threshold, and no spin–orbit coupling, which would lower it for a heavy open-shell atom. It isn't the ion energy at which sputtering begins, since an ion passes on only part of its energy, and that has to be turned outwards.", "check_against_measurements": "Three thresholds in r²SCAN were checked against electron-beam damage. A threshold's largest part is the energy to free an atom, which was checked by 24 elements' cohesive energies, without zero-point or spin–orbit terms. In r²SCAN those are a mean of 0.36 eV (6%) off, and the differences between elements 0.51 eV (25%), of which 94% have the right sign. The three thresholds meet the marks that were set beforehand, but those differences miss theirs, of 20%, so a comparison between elemental solids is rough. Its bonds to other elements weren't checked.", "slab": "Cu₆₀S₆, over 66 Å². The slab was cut from the bulk crystal, with 5 atomic layers. The lowest 2 are held at the bulk's places. The modified layer is the lowest, in r²SCAN+rVV10 in our DFT code, of those that learned potentials proposed after 11,900 trial structures. A plasma leaves a layer that is less ordered, and often thicker. Its lattice is r²SCAN+rVV10's, from our DFT code. Its free atoms were relaxed in r²SCAN in VASP, to a largest force of 0.03 eV/Å.", "threshold_in_r²SCAN": {"eV": 6.7, "between_eV": [6.525, 6.884], "found": "as the middle of those two kicks, to within 2.7%", "the_S_leaves_just_above_it_as": "S", "ratio_to_the_frozen_removal_energy": 1.1}, "the_kicked_atoms": {"about": "In r²SCAN, before the kick. Bonds are judged by distance, up to 1.25 times the covalent radii's sum, but none is counted between a compound's cations, and only one for an H on a non-metal. Bader's charges scatter by about 0.1 e between like atoms.", "kicked_mass_Da": 32.1, "depth_of_the_S_under_the_highest_atom_Å": 0.0, "bonds_to_the_rest_Å": {"S–Cu": [2.13, 2.13, 2.19]}, "Bader_charges_e": {"the_kicked_S": -0.66, "mean_of_the_atoms_that_hold_it": {"Cu": 0.38}}}, "frozen_removal_energy": {"about": "The energy to take the kicked atoms far away with every atom frozen, theirs and the slab's, as single points on the r²SCAN structure. The slab and the free atoms are each neutral, and each the lowest that a few starting spins led to. The other methods start from r²SCAN's electronic states, and only rVV10 has long-range dispersion. Nothing relaxes, so it's more than a desorption energy.", "eV": {"r²SCAN": 6.08, "r²SCAN+rVV10": 6.22, "PBEsol": 6.44, "RPBE": 5.32}, "the_methods": "agree that it costs energy", "spread_eV": 1.11, "spread_%_of_r²SCAN's": 18.3, "moments_in_r²SCAN_μB": {"free S": 2, "the slab that is left": 0.0}}, "trials_in_r²SCAN": [{"kick_eV": 6.525, "outcome": "the S turned back", "after_fs": 156, "steps_calculated": 53, "highest_rise_Å": 2.71, "gained_by_changes_of_spin_state_eV": 0.01, "drift_of_the_total_energy_%_of_the_kick": -1.2}, {"kick_eV": 6.884, "outcome": "S leaves", "after_fs": 128, "steps_calculated": 48, "highest_rise_Å": 3.39, "kinetic_energy_along_the_normal_eV": 0.21, "binding_that_remains_eV": 0.11, "spare_eV": 0.17, "gained_by_changes_of_spin_state_eV": 0.03, "drift_of_the_total_energy_%_of_the_kick": -1.0}, {"kick_eV": 8.805, "outcome": "S leaves", "after_fs": 68, "steps_calculated": 42, "highest_rise_Å": 3.35, "kinetic_energy_along_the_normal_eV": 2.39, "binding_that_remains_eV": 0.1, "spare_eV": 2.33, "gained_by_changes_of_spin_state_eV": 0.02, "drift_of_the_total_energy_%_of_the_kick": -0.5}], "the_slowest_flight_that_left": {"about": "In r²SCAN, after the kick of 6.884 eV. The rise, the kinetic energy and the pull are along the normal, for the centre of mass of the kicked atoms with any ligands that hung on them, less any that have broken away. Their moment is that within the PAW spheres, which hold only part of it.", "columns": ["fs", "rise_Å", "kinetic_energy_eV", "the_cell's_potential_energy_eV", "pull_back_eV_per_Å", "moment_μB"], "rows": [[8.45, 0.53, 5.93, 0.93, 3.27, 0.0], [18.21, 1.06, 3.9, 2.79, 4.0, 0.0], [30.67, 1.58, 2.14, 4.26, 2.48, 0.55], [44.03, 2.0, 1.27, 4.98, 1.77, 0.76], [68.84, 2.56, 0.57, 5.66, 0.81, 0.97], [98.54, 3.03, 0.31, 5.96, 0.38, 1.05]], "hardest_pull_eV_per_Å": 4.03, "at_a_rise_of_Å": 0.97, "as_S_comes_clear": {"angle_from_the_normal_deg": 42, "kinetic_energy_of_its_sideways_motion_eV": 0.17, "kinetic_energy_of_the_slab_eV": 0.54, "largest_move_of_an_atom_of_the_slab_Å": 0.57}}, "least_energy_of_a_particle_that_could_give_the_kick": {"about": "By the kinematics of one elastic head-on collision, from the r²SCAN threshold. They hold only for one direct hit from behind the atom, as by an electron that has crossed a thin foil, and aren't thresholds for a plasma's ions.", "an_ion_eV": {"He": 17.0, "Ne": 7.07, "Ar": 6.79, "Kr": 8.37, "Xe": 10.6}, "an_electron_keV": 90.0}, "tests_of_the_method": {"The frozen removal energy in r²SCAN on a shifted 4×4 mesh": {"eV": 6.09, "difference_eV": 0.01, "difference_%": 0.2}, "The frozen removal energy in r²SCAN with harder or semicore PAW files at 600 eV": {"eV": 6.15, "difference_eV": 0.07, "difference_%": 1.2}}, "structure": {"about": "In Å, with atoms counted from 0.", "cell": [[8.721, 0.0, 0.0], [-4.36, 7.553, 0.0], [0.0, 0.0, 25.5]], "symbols": ["Cu", "Cu", "Cu", "Cu", "Cu", "Cu", "Cu", "Cu", "Cu", "Cu", "Cu", "Cu", "Cu", "Cu", "Cu", "Cu", "Cu", "Cu", "Cu", "Cu", "Cu", "Cu", "Cu", "Cu", "Cu", "Cu", "Cu", "Cu", "Cu", "Cu", "Cu", "Cu", "Cu", "Cu", "Cu", "Cu", "Cu", "Cu", "Cu", "Cu", "Cu", "Cu", "Cu", "Cu", "Cu", "Cu", "Cu", "Cu", "Cu", "Cu", "Cu", "Cu", "Cu", "Cu", "Cu", "Cu", "Cu", "Cu", "Cu", "Cu", "S", "S", "S", "S", "S", "S"], "positions": [[-1.454, 2.518, 2.0], [-1.454, 5.035, 2.0], [-3.634, 6.294, 2.0], [0.727, 1.259, 2.0], [0.727, 3.776, 2.0], [2.907, 0.0, 2.0], [2.907, 2.518, 2.0], [2.907, 5.035, 2.0], [0.727, 6.294, 2.0], [5.087, 1.259, 2.0], [5.087, 3.776, 2.0], [7.267, 0.0, 2.0], [-0.727, 1.259, 4.056], [-0.727, 3.776, 4.056], [-2.907, 5.035, 4.056], [1.454, 0.0, 4.056], [1.454, 2.518, 4.056], [-0.727, 6.294, 4.056], [3.634, 1.259, 4.056], [3.634, 3.776, 4.056], [1.454, 5.035, 4.056], [5.814, 0.0, 4.056], [5.814, 2.518, 4.056], [3.634, 6.294, 4.056], [-0.005, -0.008, 6.091], [-0.003, 2.512, 6.108], [-2.183, 3.771, 6.108], [-2.193, 6.282, 6.113], [2.177, 1.244, 6.128], [-0.009, 5.02, 6.137], [-3.716, 6.303, 8.195], [0.714, 1.228, 8.164], [-1.45, 2.524, 8.173], [-1.499, 4.979, 8.182], [2.899, -0.002, 8.18], [0.701, 3.709, 8.182], [-0.685, 3.849, 10.531], [7.729, -1.096, 10.41], [1.353, -0.006, 10.324], [0.775, 2.686, 12.564], [-0.681, 11.239, 10.324], [3.907, 1.11, 10.411], [4.36, -0.018, 6.13], [4.356, 2.51, 6.091], [2.177, 3.759, 6.114], [2.165, 6.284, 6.13], [6.534, 1.248, 6.118], [4.349, 5.025, 6.127], [0.722, 6.285, 8.245], [5.102, 1.255, 8.177], [2.956, 2.451, 8.196], [2.909, 5.027, 8.18], [7.257, 0.011, 8.175], [5.067, 3.75, 8.164], [1.519, 2.457, 10.227], [10.089, -2.491, 10.225], [5.863, 2.581, 10.223], [6.3, 4.534, 12.563], [2.692, 9.699, 12.47], [8.025, 1.333, 10.223], [7.676, 6.289, 10.059], [4.31, 5.107, 12.023], [2.265, 1.249, 12.025], [1.608, 4.756, 10.06], [-0.734, 3.764, 13.604], [1.773, 8.107, 11.326]], "held_atoms": [0, 1, 2, 3, 4, 5, 6, 7, 8, 9, 10, 11, 12, 13, 14, 15, 16, 17, 18, 19, 20, 21, 22, 23], "kicked_atoms": [64], "direction_of_the_kick": [0, 0, 1], "moves_of_over_0.2_Å_by_the_end_of_the_trial_at_6.884_eV": {"Cu 39": [-0.31, 0.35, 0.33], "Cu 57": [0.45, -0.09, 0.33], "S 61": [0.35, -0.21, 0.19], "S 62": [-0.35, 0.2, 0.19], "S 64": [-0.56, -0.98, 3.39]}}, "run_times": ["r²SCAN relaxation in VASP (66 atoms): 2,328 s on 32 vCPUs (AMD EPYC).", "single point in VASP (r²SCAN), 8 runs (65 to 66 atoms): 319 to 1,914 s each on 32 vCPUs (AMD EPYC, Intel Xeon).", "single points of a free atom or molecule in VASP, in several spin states (r²SCAN), 2 runs (1 atoms): 97 to 117 s each on 16 vCPUs (AMD EPYC, Intel Xeon).", "a leg of a r²SCAN trajectory in VASP, 10 runs (66 atoms): 1,660 to 7,949 s each on 32 vCPUs (AMD EPYC, Intel Xeon).", "single points in VASP (r²SCAN, r²SCAN+rVV10, PBEsol, RPBE), 2 runs (65 to 66 atoms): 452 to 676 s each on 32 vCPUs (AMD EPYC).", "single points of a free atom or molecule in VASP, in several spin states (r²SCAN, r²SCAN+rVV10, PBEsol, RPBE) (1 atoms): 101 s on 16 vCPUs (AMD EPYC).", "r²SCAN single point in VASP, with Bader's charges by critic2 (66 atoms): 454 s on 32 vCPUs (AMD EPYC)."]}